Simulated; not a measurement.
{"formula": "CaCuZn4", "space_group": "Pmma", "property": "plasma frequency and Fermi velocity", "method": {"name": "r²SCAN", "program": "The DFT code and BoltzTraP2 26.3.1", "known_error": "In our tests on 28 metals, its plasma frequencies missed the measured ones by 13% in the median and were mostly too high, most of all in the magnets Fe and FeSn, at 1.7 and 2.6 times the measured."}, "notes": ["BoltzTraP2 interpolated the bands from 2970 irreducible k-points. The sums over the Fermi surface are at 300 K, without spin–orbit coupling. The plasma frequency is Drude's, unscreened. All electrons are taken to have one mean free path λ, which isn't calculated. Correlations that make electrons heavier are left out."], "structure": {"cell": {"a": 7.542, "b": 3.95, "c": 6.84}, "sites": [["Ca", "2e", 0.25, 0, 0.3848], ["Cu", "2e", 0.25, 0, 0.7952], ["Zn", "2a", 0, 0, 0], ["Zn", "2f", 0.25, 0.5, 0.0427], ["Zn", "4j", 0.061, 0.5, 0.6981]], "relaxed_in": "r²SCAN", "starting_structure": "a calculated one from the Alexandria database"}, "values": {"plasma_frequency_eV": 5.59, "rms_fermi_velocity_1e5_m_per_s": 7.43, "resistivity_times_mean_free_path_1e-16_ohm_m2": 12.7, "lowest_plasma_frequency_eV": 3.88, "highest_plasma_frequency_eV": 6.62, "resistivity_times_mean_free_path_along_best_axis_1e-16_ohm_m2": 8.93, "resistivity_times_mean_free_path_along_worst_axis_1e-16_ohm_m2": 22.0}, "ground_state": {"method": "r²SCAN", "program": "dft", "energy_above_hull_meV_per_atom": 71, "magnetic_order": "none"}, "notes_on_the_results": {"notes": ["The plasma frequency is 6.62 eV along b, 5.91 along a and 3.88 along c, with a root mean square of 5.59. On their own k-mesh, these sums have 0.37 states per eV and atom at the Fermi level.", "The resistivity times λ is 8.93 × 10⁻¹⁶ Ω m² along b, 12.8 along a and 22.0 along c, with a harmonic mean of 12.7."]}, "run_times": {"this_property": ["r²SCAN single point with band energies, 10 runs (12 atoms, 224 k-points): from 11 s (bands at 75 k-points) to 1.8 min (bands at 1,176 k-points) on 16 vCPUs, summing to 5.9 min.", "BoltzTraP2, band interpolation and Boltzmann transport, 5 runs (12 atoms, 7 bands): from 7 s (75 irreducible k-points) to 67 s (2,970 irreducible k-points) on 4 vCPUs (AMD EPYC), summing to 1.9 min.", "Together these used 1.7 vCPU-hours."]}}